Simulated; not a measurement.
{"formula": "BaCrO4", "space_group": "Pnma", "property": "the elastic constants, and the bulk, shear and Young's moduli", "method": {"name": "small strains, starting from the crystal as relaxed in BEEF-vdW", "program": "VASP 6.6.1", "run_in": "BEEF-vdW", "as_run": ["VASP strained the relaxed crystal, in BEEF-vdW."], "in_general": "The cell is strained slightly along each independent direction, its atoms are relaxed, and the elastic constants are read from the stresses, in the ground state's own method and magnetic order. The moduli are Hill's means for a dense polycrystal at 0 K. They say how a perfect crystal gives at first, and nothing of when it yields or breaks. Our DFT code, VASP or ABINIT gives the forces and stresses, and our own scripts fit the constants to them. Outside our DFT code they also relax the atoms, and they correct VASP's stress for its cutoff."}, "notes": ["VASP strained the relaxed crystal, in BEEF-vdW."], "caution": "Some of these results are doubtful; see the notes after them.", "values": {"bulk_modulus_in_GPa": null, "shear_modulus_in_GPa": null, "Young's_modulus_in_GPa": null}, "structure": {"cell": {"a": 9.176, "b": 5.777, "c": 7.485}, "sites": [["Ba", "4c", 0.182, 0.25, 0.1563], ["Cr", "4c", 0.0584, 0.25, 0.689], ["O", "4c", 0.1847, 0.25, 0.5325], ["O", "4c", 0.3935, 0.25, 0.8963], ["O", "8d", 0.0791, 0.0154, 0.8162]], "relaxed_in": "BEEF-vdW", "starting_structure": "a calculated one from the Materials Project"}, "notes_on_the_results": {"notes": ["Stiffness: a strain of about 1% moves atoms by up to 0.18 Å, too far for the stresses to be taken as linear in it, so there are no reliable elastic constants. The crystal is very soft along that motion, or unstable. Atoms of the site O2 move furthest, one of them roughly along b, under the strain ε₁ = +1%, ε₄ = +1.5% (x along a and y in the plane of a and b).", "A linear fit to the stresses all the same gives, in GPa, C₁₁ = 70.5, C₁₂ = 30.1, C₁₃ = 31.6, C₂₂ = 53.5, C₂₃ = 19.5, C₃₃ = 78.7, C₄₄ = 3.9, C₅₅ = 23.4, C₆₆ = 10.2 (atoms relaxed under strains of about 1%, x along a and y in the plane of a and b). Hill's mean of those gives a bulk modulus of 39.8 GPa and a shear modulus of 12.8 GPa. These numbers may be far off, and don't count as results."]}, "run_times": {"this_calculation": ["The learned potential PET-OMat, finite-difference Hessian to precondition DFT's relaxation, 6 runs (24 atoms): 11 to 13 s each on 4 vCPUs (AMD EPYC), summing to 72 s.", "VASP, BEEF-vdW relaxation in a fixed cell for the elastic constants, 6 runs (24 atoms, 54 k-points): from 4.7 min (4 steps) to 29 min (13 steps) on 32 vCPUs, summing to 78 min.", "Together these used 42 vCPU-hours."]}}